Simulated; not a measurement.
{"formula": "YAg3S3", "space_group": "R-3", "property": "relaxed structure and formation energy", "method": {"name": "r²SCAN", "program": "dft", "known_error": "On compounds other than oxides and halides in our tests, it missed measured formation enthalpies by 0.06 eV per atom and volumes by 1.6% on average. Its competing phases and elements may have used any of our builds. Put on one zero, their energies agreed within 0.13 meV per atom in nine of ten, but about one magnetic run in fifty ended in another state."}, "notes": ["A learned potential took the relaxation's first steps, and DFT finished it. No distortion of lower symmetry was looked for, except any that an order of spins or orbitals brings, so the crystal may be unstable against one.", "The hull is built from a list of measured and predicted phases of these elements, in the same method. Most of those were relaxed by a learned potential and then loosely by DFT, which in a few left the potential's cell as it was.", "In our tests the cohesive energies of 22 transition metals missed by 0.4 eV per atom on average, and a compound carries its elements' errors in proportion.", "The formation energy is relative to fcc Ag, hcp Y (ferromagnetic in r²SCAN, unlike the real metal; the moments lower that metal by about 40 meV per Y atom) and orthorhombic S₈.", "r²SCAN puts Cu's and Ag's filled d levels too high, so such a compound's gap is typically 0.6 to 1.1 eV too narrow, and can close."], "caution": "Some of these results are doubtful; see the notes after them.", "values": {"formation_energy_eV_per_atom": -0.917, "energy_above_hull_meV_per_atom": 31, "cohesive_energy_eV_per_atom": 4.0, "band_gap_eV": 1.71, "gap_is_direct": true, "least_direct_gap_eV": 1.71, "density_g_per_cm3": 5.62, "volume_Å3_per_atom": 21.48, "magnetic_order": "none", "dimensions_of_bonding": 3, "is_polar": false, "nearest_neighbours_Å": {"Ag–S": 2.53, "Y–S": 2.74}, "neighbours": {"Ag": "4 S at 2.53 to 2.80 Å and 3 Ag (1 at 2.96 and 2 at 3.03 Å) [AgS₄, with angles of 91 to 143°]", "Y": "6 S (3 at 2.74 and 3 at 2.76 Å) [YS₆ octahedron, angles 81 to 100°]", "S": "4 Ag at 2.53 to 2.80 Å and 2 Y at 2.74 and 2.76 Å"}, "shortest_distances_of_other_pairs_Å": {"Ag–Y": 3.57}, "lowest_mixture_of_other_formulas": [{"formula": "YAgS2", "space_group": "Pnma", "share_of_atoms": 0.571, "formation_energy_eV_per_atom": -1.566, "structure_is_by_analogy": true}, {"formula": "Ag2S", "space_group": "Cmcm", "share_of_atoms": 0.429, "formation_energy_eV_per_atom": -0.125, "structure_is_from": "the Materials Project"}], "energy_above_that_mixture_meV_per_atom": 31}, "structure": {"cell": {"a": 7.231, "c": 19.926}, "sites": [["Ag", "18f", 0.0065, 0.2448, 0.1162], ["Y", "6c", 0, 0, 0.3368], ["S", "18f", 0.0065, 0.388, 0.9207]], "relaxed_in": "r²SCAN", "before_relaxation": {"source": "a calculated one from the Alexandria database", "space_group": "R-3", "cell": {"a": 7.259, "c": 20.112}, "sites": [["Ag", "18f", 0.0055, 0.3169, 0.1227], ["Y", "6c", 0, 0, 0.3345], ["S", "18f", 0.0036, 0.3564, 0.926]]}}, "notes_on_the_results": {"notes": ["The crystal's relaxation moved far from the starting structure.", "Through its 4 S, Ag shares edges with 3 Ag and 2 Y, and corners with 6 Ag (Ag–S–Ag 73 to 132°) and 4 Y. Through its 6 S, Y shares edges with 6 Ag and 3 Y, and corners with 12 Ag.", "Another structure of this formula, one built by analogy with a form of YCu₃S₃, in space group R-3 too but with its atoms arranged differently, lies 6 meV per atom above the crystal.", "No moments survive from a start with parallel spins.", "The band gap is direct, at Γ."]}, "run_times": {"relaxation_and_ground_state": ["The learned potential PET-MAD, first guess at the structure, which DFT may not use (14 atoms): 11 s on 4 vCPUs (AMD EPYC).", "r²SCAN single point, 2 runs (14 atoms): 13 s (5×5×5 k-mesh) and 26 s (50 k-points, spin-polarised) on 4 vCPUs (AMD EPYC).", "r²SCAN relaxation (14 atoms, 50 k-points, 10 steps): 12 s on 16 vCPUs (AMD EPYC).", "r²SCAN single point with band energies, 2 runs (14 atoms, 50 k-points): 17 s (bands at 3 k-points) and 28 s (bands at 40 k-points) on 4 vCPUs.", "Together these used 9.5 vCPU-minutes."]}}